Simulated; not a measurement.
{"formula": "YZnSn", "space_group": "P6_3/mmc", "property": "vacancy", "of": {"defect": "Y vacancy", "site": ["Y", "2b", 0, 0, 0.25], "charge": 0}, "method": {"name": "r²SCAN supercell, relaxed in a fixed cell", "program": "dft", "known_error": "In 25 pure metals the vacancy's energy was 0.3 eV from the measured one on average and up to 1.1 eV off; no alloy or metallic compound was checked, and of magnetic compounds only two oxides, whose O vacancies were 0.3 and 0.9 eV too high."}, "notes": ["It is in a supercell of 84 atoms that repeats every 11.8 Å.", "Its cell was run without spin, so no moment was looked for.", "In the compound the chemical potential of Y is at most its element's, and wherever it is lower, the vacancy costs less by as much.", "An element's sites are numbered in the order in which the structure lists them.", "The values leave out spin–orbit coupling."], "structure": {"cell": {"a": 4.454, "c": 16.166}, "sites": [["Y", "2a", 0, 0, 0], ["Y", "2b", 0, 0, 0.25], ["Zn", "4f", "1/3", "2/3", 0.1611], ["Sn", "4f", "1/3", "2/3", 0.6145]], "relaxed_in": "r²SCAN", "starting_structure": "a calculated one from the Materials Project"}, "values": {"formation_energy_with_its_atom_put_in_its_element_eV": 2.81, "the_same_with_no_atom_moved_eV": 3.32, "element_as": "hcp Y (space group P6_3/mmc, ferromagnetic in r²SCAN, unlike the real metal; the moments lower that metal by about 40 meV per Y atom)", "change_of_net_moment_muB": null}, "ground_state": {"method": "r²SCAN", "program": "dft", "energy_above_hull_meV_per_atom": 0, "magnetic_order": "none"}, "notes_on_the_results": {"notes": ["Of the sites that DFT relaxed, the cheapest is Y2. The energy with no atom moved is rough, since it adds the gain by relaxing as found on the relaxation's coarser k-points.", "Relaxing moves the nearest atoms: 6 Zn by 0.24 Å inwards; 6 Sn by 0.03 Å outwards.", "The final run's finer k-points raised the vacancy's energy by 0.18 eV, which is included. A learned potential (PET-OMat) gave DFT its first guesses, and found no other low minimum by pushing the atoms around this vacancy. Also relaxed: Y1, 0.19 eV higher (its largest move is Sn's 0.08 Å). That comparison is only on the relaxation's coarser k-points."]}, "run_times": {"this_property": ["The learned potential PET-OMat, relaxations of a supercell with a vacancy (83 atoms, 2 defect positions): 47 s on 16 vCPUs (Intel Xeon).", "r²SCAN relaxation in a fixed cell, 3 runs (18 k-points): from 56 s (83 atoms, 4 steps) to 90 s (83 atoms, 5 steps) on 16 vCPUs (AMD EPYC), summing to 3.5 min.", "r²SCAN single point, 2 runs (12 atoms): 16 s (126 k-points) and 41 s (700 k-points) on 4 vCPUs (AMD EPYC).", "r²SCAN single point, 3 runs (83 atoms): from 33 s (18 k-points) to 2.8 min (100 k-points) on 16 vCPUs (AMD EPYC), summing to 4.2 min.", "Together these used 2.3 vCPU-hours.", "Its runs, timed or not, include those on the perfect crystal, but not any shared ones behind its element's energy."]}}